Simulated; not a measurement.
{"formula": "SrAg3In", "space_group": "Cm", "property": "Bader charges", "method": {"name": "r²SCAN, with Bader's analysis of the density", "program": "our DFT code", "known_error": "In our tests on over 100 crystals, our DFT code's and VASP's mean charges of an element differed by 0.01 e in the median, and by about 0.3 e at most, in perchlorates, where our DFT code's match a calculation with all the electrons."}, "notes": ["Sites are numbered by element in the order of the structure's list, and are given only where an element's atoms differ by 0.05 e or more.", "A Bader charge is not an oxidation state: in a salt it's usually smaller, and in an alloy it also counts how the atoms share the space.", "Our own script averages the atoms' charges, and gives any maximum of the density on a bond between two like atoms of a non-metal or metalloid to those atoms.", "Electrons between the atoms, as in an electride, count as an atom's unless the density has a maximum there."], "values": {"mean_charges_e": {"Sr": 1.42, "Ag": -0.47, "In": -0.01}, "charges_of_unlike_sites_e": {"Ag1": -0.5, "Ag2": -0.42, "Ag3": -0.5}, "mean_basin_volumes_Å3": {"Sr": 20.6, "Ag": 24.8, "In": 26.9}}, "structure": {"cell": {"a": 11.273, "b": 4.779, "c": 5.207, "beta": 119.72}, "sites": [["Sr", "2a", 0, 0, 0], ["Ag", "2a", 0.2605, 0, 0.6982], ["Ag", "2a", 0.6385, 0, 0.7318], ["Ag", "2a", 0.738, 0, 0.3371], ["In", "2a", 0.3636, 0, 0.3076]], "relaxed_in": "r²SCAN", "starting_structure": "a calculated one from the Alexandria database"}, "ground_state": {"method": "r²SCAN", "program": "our DFT code", "energy_above_hull_meV_per_atom": 66, "magnetic_order": "none"}, "run_times": {"this_property": ["Our DFT code, r²SCAN single point with Bader charges (5 atoms, 768 k-points): 42 s on 4 vCPUs (AMD EPYC)."]}}